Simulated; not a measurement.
{"property": "core-level binding energies and their shifts (XPS)", "surface": "β-Si₃N₄(0001) with 6.0 NH₂ and 6.0 NH per nm²", "species": "What this step leaves on the surface.", "step": "First ligand exchange, on β-Si₃N₄(0001) with 6.0 NH₂ and 6.0 NH per nm²: WCl₅ binds at N–H and loses Cl as HCl", "equation": "N–H* + WCl₅ → N–WCl₄* + HCl", "notation": "A star marks what is bound to the surface.", "molecules": ["WCl₅, tungsten pentachloride", "HCl, hydrogen chloride"], "structure_from": "r²SCAN+rVV10 in our DFT code relaxed it, after a search with a learned potential. In that functional the step's energy is -1.68 eV, where a negative one is downhill. That doesn't show that the step occurs, and the product may have lower forms.", "series": ["Core levels after a step on several surfaces: WCl₅ binds at X–H and loses Cl as HCl, changing the surface", "Core levels after a step on β-Si₃N₄(0001) with 6.0 NH₂ and 6.0 NH per nm²: MCl₅ binds at N–H and loses Cl as HCl, changing the central atom M", "Core levels after a step on β-Si₃N₄(0001) with 6.0 NH₂ and 6.0 NH per nm²: a precursor of W binds at N–H and loses Cl as HCl, changing the rest of the precursor"], "slab": "The slab was cut from the bulk crystal, with five atomic planes. Its lowest layers are held at the bulk's places, and their cut bonds are capped with H. Its top was annealed with the learned potential PET-MAD-S 1.6, and r²SCAN+rVV10 then chose among several forms. Here its cell has 45 Si, 69 N, 44 H, W and 4 Cl in all, on 1.50 nm², which makes 0.67 of the added species per nm². The crystal's own narrow channels run straight through the slab, to its held back.", "definition": "A binding energy is the energy that takes one electron out of that atom's core shell, with the other electrons relaxed and the nuclei held, as in the main line of an X-ray photoelectron spectrum (XPS). It counts from the clean face's vacuum level, with the substrate's own lines held where they are on the clean face, as spectra are aligned in practice. A measured spectrum counts from the sample's Fermi level, and so lies several eV lower, so it's the distances between the lines here, the substrate's included, that compare with one. A shift is this line less the other, so that a positive one is a higher binding energy. Its initial-state part is the change in the depth of the shell's Kohn–Sham level without a hole, and its final-state part is the rest, which is negative where the hole is better screened. Satellites, multiplets and vibrations are left out.", "method": "Plane-wave PAW DFT in VASP 6.6.1, in r²SCAN, HSE06 and PBEsol, all on that one structure, with a cutoff of 450 eV, real-space projectors, Gaussian smearing of 0.05 eV, the Γ point, and the Coulomb kernel cut off across the vacuum. The PAW files are Si_GW, N_GW, H, W_sv_GW and Cl_GW. Each energy is the difference of two self-consistent total energies, with and without the hole (ΔSCF). The hole is spherical and has no spin, and the rest of the core is frozen. The runs are spin-polarised, with the total moment held at 1 μB. The electron leaves the slab. Our own classical correction turns the thin slab, with a hole in every cell, into a thick solid with one hole. It treats the hole as a charge in a layered dielectric (after Komsa and Pasquarello, Phys. Rev. Lett. 110, 095505, 2013), whose permittivity is the slab's own answer to a field in r²SCAN. With a hole the bands' fillings are held, with few or no empty bands, so VASP's warnings of too few bands and of their order are expected. The energy is minimised until a step gains under 3 meV, or for at most 21 steps (twice, if those still gain over 30), in PBEsol from the ground state's orbitals, and then in each other functional from the last one's. That aims at the state which grows out of the ground state, though where the hole pulls an empty level down, electrons can drift into it. Charges are Bader's, from critic2, and count the hole's own. They're only a rough guide to a shift, since a hole makes its atom's basin swell, and the border between two atoms of one element moves easily. So a species' gain of Bader electrons overstates what the hole draws from the slab, most of all where its atom is bonded to the surface. A bond here is a distance within about 0.4 Å of the sum of two covalent radii.", "scale": "The calculation gives only differences, so each functional is made to match one measured line of each element, which no shift depends on: W 4f7/2 at 31.4 eV from the Fermi level in tungsten (as given by the X-Ray Data Booklet), with HSE06 made to match r²SCAN on a smaller cell of it; Cl 2p3/2 at 207.39 eV in HCl gas (as given by Beach, 1985); N 1s at 405.52 eV in NH3 gas (as given by Jana and Herbert, 2023); Si 2p3/2 at 107.1 eV in SiH4 gas (our estimate from the 107.3 eV that Ozaki et al., 2016 give for Si 2p, which we take for the doublet's centre).", "known_errors": "Our lab check was on OH, water and small molecules on oxides, half of them on TiO₂. r²SCAN missed 14 measured shifts between two lines of one element in one sample by 0.30 eV on average, or 11% of their mean size (HSE06 by 0.31 eV and PBEsol by 0.29 eV), and by 1.1 at most, and had the right sign in 14 of the 14 of 0.2 eV or more. It missed 4 distances between lines of unlike elements by 0.34 eV on average, or 0.16% (HSE06 by 0.26 eV and PBEsol by 0.53 eV), and by 0.5 at most. That met our own marks. It had no case like this one, with such a species on this sort of substrate, so these values' errors may be larger. A transition metal's own line in a compound is less sure: r²SCAN missed 6 measured shifts of Ti, Cr, Fe and Co between gases by 0.45 eV on average, or 18% (HSE06 by 0.30 eV). The scale of W is set in a metallic crystal, and carries over to other materials less well. On such scales r²SCAN's binding energies of gases were off from measurements by -0.1 to +0.1 eV for Sn, -1.2 to -0.3 eV for Ti, -1.1 to -0.3 eV for Cr, +0.3 to +0.4 eV for Fe and +0.2 to +0.9 eV for Co (at most 0.3%), and no other element was tested. A distance between such a line and another element's has that error too, and shifts between like compounds should be surer. On the molecules by which we chose the PAW files, r²SCAN's shifts differed on average from those of all-electron PySCF, whose whole core relaxes, by 0.07 eV for W (1%; 4 molecules; 0.03 eV in the final-state part alone), 0.09 eV for Cl (3%; 7 molecules; 0.03 eV in the final-state part alone), 0.04 eV for N (1%; 8 molecules; 0.02 eV in the final-state part alone) and 0.18 eV for Si (7%; 6 molecules; 0.11 eV in the final-state part alone). In tests on a few insulators and semiconductors, a line moved by 0.03 eV on average and 0.16 at most with the holes twice as far apart, at the same coverage (21 holes, in PBEsol); by 0.03 eV on average and 0.10 at most with a thicker slab (9 holes, in PBEsol); by 0.01 eV on average and 0.08 at most with a finer k-mesh (15 holes, in PBEsol); by 0.03 eV on average and 0.13 at most with a cutoff of 600 eV and exact projectors (9 holes, in r²SCAN). Between our thin slabs of one compound, the distance of the substrate's own lines from each other varies by up to about 0.4 eV (0.7 in SrTiO₃). No shift of a surface species from a free molecule was checked against measurements, and such a one also has the error of the face's vacuum level. The lines are for this coverage, and include the field of the species in the other cells. In three PBEsol tests outside metals, a quarter of the coverage moved a line by 0.14 to 0.37 eV, or 14 to 27% of the species' change to the vacuum level. A line also depends on its structure: bonds 0.02 Å shorter moved one molecule's Hf 4f by 0.22 eV.", "doubts_on_the_structure": ["Each line's atom is described by its bonds in the structure that was used."], "substrate": {"about": "Its own lines are of a hole on one atom near the clean slab's middle, which is only 4 Å under its outermost atoms, moved by their initial-state shifts to the mean of that element's atoms there.", "binding_energy_eV": {"Si 2p3/2": {"r²SCAN": 104.67, "HSE06": 104.68, "PBEsol": 104.55}, "N 1s": {"r²SCAN": 400.42, "HSE06": 400.44, "PBEsol": 400.55}}, "standard_deviation_of_those_atoms'_levels_in_r²SCAN_eV": {"Si": 0.05, "N": 0.1}, "electronic_permittivity_in_the_slab's_middle_in_r²SCAN": 4.0, "change_of_the_vacuum_level_from_the_clean_face's_in_r²SCAN_eV": 1.98}, "lines": [{"line": "W 4f7/2", "atom": "W1", "which_is": "W in Cl4W, bonded to 4 Cl, and to N of the surface", "atoms_like_it_with_itself": 1, "bond_lengths_ang": {"Cl": [2.34, 2.34, 2.35, 2.37], "surface N": [1.74]}, "height_over_the_clean_face's_outermost_heavy_atom_ang": 1.7, "doubt": "The atom has a moment, so its measured line is split by the hole's spin, and this is only about the mean of those parts.", "binding_energy_eV": {"r²SCAN": 37.36, "HSE06": 37.55, "PBEsol": 37.02}, "shifts": [{"from": "free WF6's W bonded to 6 F", "eV": {"r²SCAN": -8.51, "HSE06": -8.9, "PBEsol": -8.16}, "initial-state_part_in_r²SCAN_eV": -6.26, "final-state_part_in_r²SCAN_eV": -2.25}], "in_r²SCAN": {"bader_charge_without_and_with_the_hole_e": [2.21, 1.99], "species'_gain_of_bader_electrons_with_the_hole": 0.5, "moment_without_and_with_the_hole_muB": [0.84, 0.75], "correction_for_the_hole's_images_already_included_eV": 2.28}}, {"line": "Cl 2p3/2", "atom": "Cl2", "which_is": "Cl in Cl4W, bonded to W", "atoms_like_it_with_itself": 4, "bond_lengths_ang": {"W": [2.34]}, "height_over_the_clean_face's_outermost_heavy_atom_ang": 2.2, "binding_energy_eV": {"r²SCAN": 202.0, "HSE06": 202.0, "PBEsol": 202.07}, "shifts": [{"from": "free HCl's Cl bonded to H", "eV": {"r²SCAN": -5.39, "HSE06": -5.39, "PBEsol": -5.32}, "initial-state_part_in_r²SCAN_eV": -2.72, "final-state_part_in_r²SCAN_eV": -2.67}], "in_r²SCAN": {"bader_charge_without_and_with_the_hole_e": [-0.6, 0.06], "species'_gain_of_bader_electrons_with_the_hole": 0.21, "range_of_the_like_atoms'_initial-state_shifts_from_this_one_eV": [-0.01, 0.1], "correction_for_the_hole's_images_already_included_eV": 2.37}}, {"line": "N 1s", "atom": "N3", "which_is": "surface N bonded to Si, and to W of the species", "atoms_like_it_with_itself": 1, "bond_lengths_ang": {"Si": [1.74], "species W": [1.74]}, "hydrogen_bonds": ["accepted from N, 1.89 Å from the H"], "height_over_the_clean_face's_outermost_heavy_atom_ang": 0.0, "binding_energy_eV": {"r²SCAN": 400.93, "HSE06": 401.0, "PBEsol": 401.1}, "shifts": [{"from": "the substrate's own line", "eV": {"r²SCAN": 0.51, "HSE06": 0.57, "PBEsol": 0.55}, "initial-state_part_in_r²SCAN_eV": 0.91, "final-state_part_in_r²SCAN_eV": -0.4}], "in_r²SCAN": {"bader_charge_without_and_with_the_hole_e": [-1.5, -1.26], "correction_for_the_hole's_images_already_included_eV": 2.28}}, {"line": "N 1s", "atom": "N4", "which_is": "surface N bonded to 2 H and 2 Si", "atoms_like_it_with_itself": 1, "bond_lengths_ang": {"H": [1.03, 1.05], "Si": [1.81, 1.84]}, "hydrogen_bonds": ["donated to N, 1.95 Å from the H", "donated to N, 1.89 Å from the H"], "height_over_the_clean_face's_outermost_heavy_atom_ang": -1.4, "binding_energy_eV": {"r²SCAN": 403.07, "HSE06": 403.13, "PBEsol": 403.01}, "shifts": [{"from": "the substrate's own line", "eV": {"r²SCAN": 2.65, "HSE06": 2.69, "PBEsol": 2.46}, "initial-state_part_in_r²SCAN_eV": 2.15, "final-state_part_in_r²SCAN_eV": 0.5}], "in_r²SCAN": {"bader_charge_without_and_with_the_hole_e": [-1.82, -1.55], "correction_for_the_hole's_images_already_included_eV": 2.03}}], "agreement_of_the_functionals": {"shifts_whose_sign_they_agree_on": 4, "shifts_whose_sign_they_disagree_on": 0, "their_mean_span": "0.27 eV, or 6% of the shifts' mean size"}, "clean_face's_top_atoms'_binding_energies_in_r²SCAN_eV": ["N bonded to 2 H and Si, 0.0 Å deep: 402.16", "N bonded to H and 2 Si, 1.5 Å deep: 400.95", "N bonded to 3 Si, 1.2 Å deep: 400.59", "N bonded to 3 Si, 2.9 Å deep: 400.64"], "structure": {"about": "In Å, with z along the outward normal. The atoms with lines are numbered, and the rest of the species and the slab's nearest atoms follow.", "cell_ang": [[13.158, 0.0, 0.0], [-6.579, 11.395, 0.0], [0.0, 0.0, 21.0]], "atoms": ["W1 0.00 0.00 0.00", "Cl2 2.30 0.05 0.46", "N3 -0.15 0.09 -1.74", "N4 0.08 -2.32 -3.16", "Cl 0.13 -2.31 0.49", "Cl 0.00 2.25 0.67", "Cl -2.18 -0.10 0.82", "H -0.34 -1.61 -2.54", "H 0.93 -2.59 -2.62", "Si -0.58 0.98 -3.17", "Si 0.60 -1.44 -4.66", "Si -1.03 -3.79 -3.14", "H -1.50 3.40 -0.91", "H 2.27 0.58 -2.44", "H 1.71 3.33 -0.89", "H -1.47 -3.78 -0.87", "H -3.42 0.02 -1.49", "H 1.63 -3.96 -0.95", "H 4.02 0.74 -1.46", "N 0.09 -5.06 -3.02", "N 0.09 2.54 -3.04", "N -1.90 -3.64 -4.62", "N 2.29 -1.28 -4.52", "N -2.27 1.13 -3.23", "N -0.17 0.09 -4.61", "N -1.98 -3.74 -1.74", "N 0.08 -2.29 -6.07", "N 2.17 -3.86 -1.80", "Si 1.80 -4.85 -3.15", "H -2.63 1.77 -2.52", "H 5.05 -0.44 -0.93"]}, "run_times": ["the ground state of a slab in VASP, in PBEsol and then r²SCAN and then HSE06, with its answer to a field (163 atoms): 3,175 s on 16 vCPUs (AMD EPYC).", "a core hole of a slab in VASP, in PBEsol and then r²SCAN and then HSE06, 4 runs (163 atoms): 1,897 to 2,806 s each on 16 vCPUs (AMD EPYC, Intel Xeon)."]}